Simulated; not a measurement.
{"formula": "Na2CuMgF6", "space_group": "P2_1/c", "property": "Bader charges", "method": {"name": "r²SCAN+U (U = 3 eV on Cu), with Bader's analysis of the density", "program": "our DFT code", "known_error": "In our tests on over 100 crystals, our DFT code's and VASP's mean charges of an element differed by 0.01 e in the median, and by about 0.3 e at most, in perchlorates, where our DFT code's match a calculation with all the electrons."}, "notes": ["A Bader charge is not an oxidation state: in a salt it's usually smaller, and in an alloy it also counts how the atoms share the space.", "Our own script averages the atoms' charges, and gives any maximum of the density on a bond between two like atoms of a non-metal or metalloid to those atoms.", "The remaining notes are on the crystal's structure and ground state.", "In our tests on five chlorides and bromides, the gap in r²SCAN with a U was up to 1.5 eV too narrow. We have tested no fluoride, whose gap may be several eV too narrow.", "r²SCAN+U can choose the wrong magnetic order, or give one to a crystal that really has none."], "caution": "The crystal's structure or ground state is in some doubt; see the notes after the results.", "values": {"mean_charges_e": {"Na": 0.91, "Cu": 1.46, "Mg": 1.79, "F": -0.84}, "mean_basin_volumes_Å3": {"Na": 8.1, "Cu": 8.6, "Mg": 4.4, "F": 14.0}}, "structure": {"cell": {"a": 5.397, "b": 5.598, "c": 9.163, "beta": 125.37}, "sites": [["Na", "4e", 0.2682, 0.0585, 0.753], ["Cu", "2a", 0, 0, 0], ["Mg", "2d", 0.5, 0, 0.5], ["F", "4e", 0.1445, 0.0331, 0.2436], ["F", "4e", 0.2571, 0.6919, 0.0536], ["F", "4e", 0.3623, 0.2059, 0.0504]], "relaxed_in": "r²SCAN+U (U = 3 eV on Cu)", "starting_structure": "a calculated one from the Alexandria database"}, "ground_state": {"method": "r²SCAN+U", "program": "our DFT code", "energy_above_hull_meV_per_atom": 12, "magnetic_order": "antiferromagnetic", "kind_of_order_is_decided_in_this_method": false}, "notes_on_the_results": {"notes": ["The remaining notes are on the crystal's structure and ground state.", "The magnetic order is undecided, since the lowest states are too close to rank with confidence.", "The gap depends on the order: in r²SCAN+U and on the same k-points, another state, with a net moment of 1.0 μB per formula unit, has a gap that is 0.09 eV narrower."]}, "run_times": {"this_property": ["Our DFT code, r²SCAN+U single point with Bader charges (20 atoms, 200 k-points, spin-polarised): 85 s on 16 vCPUs (Intel Xeon)."]}}